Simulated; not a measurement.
{"material": "amorphous Sb₈Se₉₂", "family": "infrared chalcogenide glasses", "design": {"base": "Se", "second": "Sb", "second_percent": 8, "third": null, "third_percent": 0, "fourth": null, "fourth_percent": 0}, "nominal_atomic_percent": {"Sb": 8.0, "Se": 92.0}, "method": "A learned potential (a NEP) made 4 melts of about 100 atoms at 1400 K. The DFT code then cooled them on r²SCAN+rVV10's own forces, from 1200 to 300 K at 14 K/ps under 0.3 GPa, at Γ, with large-core PAW datasets, a cutoff of 300 eV, a smearing of 0.15 eV, steps of 10 fs and a loose convergence of the electrons. It then relaxed the atoms and the volume at 0 K, with its usual datasets. The load was chosen to bring six trial glasses near their measured densities when a learned potential cooled them. So fast a quench leaves more disorder than a real glass has, and the composition may really crystallise or unmix. The DFT code calculated the cells in r²SCAN+rVV10 at Γ, without spin. A cell counts as relaxed if no force is over 0.15 eV/Å. A learned potential proposes how the ions follow a strain or a field, and directions in which it slides are pinned. That can leave one cell's modulus a fifth too high. The moduli are Voigt's averages, an upper bound. Neighbours are counted within 0.4 Å of the sum of their covalent radii but not across four-membered rings, and their means are over the atoms. The mean bond length averages each kind of bond's median. The formation energy is from the elements' crystals, in the same build and at the same cutoff but on their own k-meshes, with no correction. The electrons' responses are plain r²SCAN's. ε∞ and the Born charges are by perturbation theory, on a shifted 2×2×2 mesh. The spectrum is the DFT code's, of independent electrons on a 2×2×2 mesh, with the empty bands raised by HSE06's shift. Tauc's line is fitted where α is 100,000 to 400,000 per cm. The index is at 1550 nm, from that spectrum alone. The index leaves out the defects' absorption, below the Tauc gap or under 0.25 eV in r²SCAN. From that cut up to the foot of the range of Tauc's fit, or to 0.2 eV above the cut if that is higher, ε₂ is capped by a curve of Tauc's form, (1 − cut/E)², which is scaled to meet the spectrum there, so that ε₂ falls to zero with no step. That shape is a choice. The index's standard error holds the cut and the cap still. A nearly gapless cell's index can be a fifth from the others'. In plain r²SCAN the mean gap of the cells is 1.20 eV at Γ, but 1.12 eV on the spectrum's mesh, so a gap at Γ can overstate a cell's band gap.", "check_against_measurements": "None of these values has been checked against measurements.", "density_g_per_cm3": {"mean": 4.364, "standard_error": 0.043, "cells": 4}, "youngs_modulus_gpa": null, "refractive_index": {"mean": 2.679, "standard_error": 0.04, "cells": 4}, "static_dielectric_constant": {"mean": 9.721, "standard_error": 0.939, "cells": 4}, "tauc_gap_ev": {"mean": 1.522, "standard_error": 0.037, "cells": 4}, "mean_coordination": {"mean": 2.08, "standard_error": 0.008, "cells": 4}, "mean_bond_length_angstrom": {"mean": 2.413, "standard_error": 0.001, "cells": 4}, "formation_energy_ev_per_atom": {"mean": 0.033, "standard_error": 0.001, "cells": 4}, "reuss_lower_bound_on_youngs_modulus_gpa": null, "neighbours": {"Sb": {"Se": {"number": 3.0, "median_distance_angstrom": 2.61}}, "Se": {"Sb": {"number": 0.261, "median_distance_angstrom": 2.61}, "Se": {"number": 1.739, "median_distance_angstrom": 2.354}}}, "spectrum": {"note": "Near and below the gap it includes the defect states that so fast a quench leaves. There one cell's transition can dominate, and so coarse a mesh can exaggerate it.", "photon_energy_ev": [0.5, 1.0, 1.5, 2.0, 2.5, 3.0, 3.5, 4.0, 4.5], "epsilon_2": [0.0, 0.0, 0.026, 1.292, 4.704, 7.056, 8.18, 8.786, 8.314]}, "each_cells_hse06_gap_between_levels_at_gamma_ev": [1.968, 1.727, 1.782, 1.445], "hse06_shift_of_the_spectrum_ev": 0.559, "each_cells_refractive_index": [2.648, 2.657, 2.615, 2.793], "notes_on_the_results": {"why_null": "Values of youngs_modulus_gpa and reuss_lower_bound_on_youngs_modulus_gpa that aren't known to be sound are left out.", "remarks": ["HSE06's highest filled and lowest empty levels at Γ may be a defect's.", "HSE06's shift is how much further apart it puts the six levels on each side of the gap, on average, than r²SCAN does.", "Tauc's line is fitted to the cells' mean r²SCAN spectrum of independent electrons, raised by HSE06's shift, where α is 100,000 to 400,000 cm⁻¹.", "The cells that have a spectrum have a mean density of 4.364 g/cm³.", "The index depends on the place and the shape of its cut. With a linear ramp from 0.2 eV below the cut to 0.2 eV above it, in place of the cap, it would be 2.679."]}, "run_times": ["melt and quench on a learned NEP in LAMMPS, and an anneal on PET-MAD-S 1.6, of which only 4 hot melts are used here, 6 runs (100 atoms): 858 to 1,110 s each on 4 vCPUs (AMD EPYC).", "r²SCAN+rVV10 dynamics in the DFT code, for one of a quench's four stages, 16 runs (100 atoms): 182 to 247 s each on one H100.", "r²SCAN+rVV10 relaxation, 4 runs (100 atoms): 149 to 364 s each on 8 vCPUs (AMD EPYC, Intel Xeon).", "r²SCAN optical spectrum and HSE06 levels in the DFT code, 4 runs (100 atoms): 214 to 378 s each on 16 vCPUs (AMD EPYC, Intel Xeon).", "r²SCAN+rVV10 elastic constants in the DFT code, with the ions' moves proposed by the learned potential PET-MAD-S 1.6, 4 runs (100 atoms): 185 to 394 s each on 16 vCPUs (AMD EPYC, Intel Xeon).", "r²SCAN response to a field in the DFT code, 4 runs (100 atoms): 20 to 34 s each on one H100.", "r²SCAN+rVV10 force constants in the DFT code, along moves proposed by the learned potential PET-MAD-S 1.6, 4 runs (100 atoms): 121 to 253 s each on 16 vCPUs (AMD EPYC, Intel Xeon)."]}